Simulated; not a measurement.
{"formula": "V2Co9Pd", "space_group": "P4/mmm", "property": "Bader charges", "method": {"name": "r²SCAN, with Bader's analysis of the density", "program": "our DFT code", "known_error": "In our tests on over 100 crystals, our DFT code's and VASP's mean charges of an element differed by 0.01 e in the median, and by about 0.3 e at most, in perchlorates, where our DFT code's match a calculation with all the electrons."}, "notes": ["Sites are numbered by element in the order of the structure's list, and are given only where an element's atoms differ by 0.05 e or more.", "A Bader charge is not an oxidation state: in a salt it's usually smaller, and in an alloy it also counts how the atoms share the space.", "Our own script averages the atoms' charges, and gives any maximum of the density on a bond between two like atoms of a non-metal or metalloid to those atoms.", "Electrons between the atoms, as in an electride, count as an atom's unless the density has a maximum there.", "The remaining notes are on the crystal's structure and ground state.", "r²SCAN puts the magnetic metals Cr, Fe and Co too low in energy beside many of their compounds, so one that has been made can seem unstable, most of all where that element is among its competing phases.", "r²SCAN can give a metal moments that are too large, or that the real one lacks, and can choose the wrong order."], "structure": {"cell": {"a": 3.582, "c": 10.648}, "sites": [["V", "2g", 0, 0, 0.3395], ["Co", "1c", 0.5, 0.5, 0], ["Co", "2e", 0, 0.5, 0.5], ["Co", "2h", 0.5, 0.5, 0.3376], ["Co", "4i", 0, 0.5, 0.173], ["Pd", "1a", 0, 0, 0]], "relaxed_in": "r²SCAN", "starting_structure": "a calculated one from the Alexandria database"}, "values": {"mean_charges_e": {"V": 1.06, "Co": -0.17, "Pd": -0.59}, "charges_of_unlike_sites_e": {"Co1": 0.21, "Co2": -0.4, "Co3": -0.33, "Co4": -0.07}, "mean_basin_volumes_Å3": {"V": 9.3, "Co": 11.5, "Pd": 14.9}}, "ground_state": {"method": "r²SCAN", "program": "our DFT code", "energy_above_hull_meV_per_atom": 109, "magnetic_order": "ferrimagnetic"}, "run_times": {"this_property": ["Our DFT code, r²SCAN single point with Bader charges (12 atoms, 726 k-points, spin-polarised): 1.7 min on 16 vCPUs (Intel Xeon)."]}}